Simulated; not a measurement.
{"formula": "MgPt12B4", "space_group": "Im-3", "property": "relaxed structure and formation energy", "method": {"name": "r²SCAN", "program": "our DFT code", "known_error": "On alloys and other crystals with few anions or none in our tests, it missed measured formation enthalpies by 0.05 eV per atom and volumes by 1.5% on average. Its competing phases and elements may have used any of our builds. Put on one zero, their energies agreed within 0.13 meV per atom in nine of ten, but about one magnetic run in fifty ended in another state."}, "notes": ["A learned potential took the relaxation's first steps, and DFT finished it. No distortion of lower symmetry was looked for, except any that an order of spins or orbitals brings, so the crystal may be unstable against one.", "The values with spin–orbit coupling rest on a further run, with no atom moved. All the others leave it out. In our tests on six compounds, our DFT code and VASP differed by 0.01 eV per atom on average in the coupling's effect on the formation energy.", "The hull is built from a list of measured and predicted phases of these elements, in the same method. Most of those were relaxed by a learned potential and then loosely by DFT, which in a few left the potential's cell as it was.", "In our tests the cohesive energies of 22 transition metals missed by 0.4 eV per atom on average, and a compound carries its elements' errors in proportion.", "The states at the Fermi level are averaged over about 0.1 eV.", "The formation energy is relative to hcp Mg, fcc Pt and α-rhombohedral B.", "Our list of phases has no other structure of this formula, so none was compared."], "values": {"formation_energy_eV_per_atom": -0.29, "energy_above_hull_meV_per_atom": 83, "cohesive_energy_eV_per_atom": 5.86, "band_gap_eV": 0.0, "states_at_fermi_level_per_eV_per_atom": 0.42, "unenhanced_sommerfeld_coefficient_mJ_per_K2_per_mol_of_atoms": 1.0, "density_g_per_cm3": 16.71, "volume_Å3_per_atom": 14.08, "magnetic_order": "none", "formation_energy_with_spin_orbit_eV_per_atom": -0.252, "band_gap_with_spin_orbit_eV": 0.0, "states_at_fermi_level_with_spin_orbit_per_eV_per_atom": 0.54, "dimensions_of_bonding": 3, "is_polar": false, "nearest_neighbours_Å": {"Pt–B": 2.11, "Mg–Pt": 2.85}, "neighbours": {"Mg": "12 Pt at 2.85 Å [icosahedron]", "Pt": "2 B at 2.11 Å (135° apart), 6 Pt (1 at 2.73, 1 at 2.83 and 4 at 2.91 Å) and 1 Mg at 2.85 Å", "B": "6 Pt at 2.11 Å [BPt₆ octahedron]"}, "lowest_mixture_of_other_formulas": [{"formula": "Pt3B", "space_group": "P222_1", "share_of_atoms": 0.471, "formation_energy_eV_per_atom": -0.238, "structure_is_by_analogy": true}, {"formula": "Pt2B", "space_group": "Pnnm", "share_of_atoms": 0.265, "formation_energy_eV_per_atom": -0.285, "structure_is_by_analogy": true}, {"formula": "Mg2Pt6B", "space_group": "Fm-3m", "share_of_atoms": 0.265, "formation_energy_eV_per_atom": -0.702, "structure_is_from": "Alexandria"}], "energy_above_that_mixture_meV_per_atom": 83}, "structure": {"cell": {"a": 7.823}, "sites": [["Mg", "2a", 0, 0, 0], ["Pt", "24g", 0, 0.1745, 0.3194], ["B", "8c", 0.25, 0.25, 0.25]], "relaxed_in": "r²SCAN", "before_relaxation": {"source": "a calculated one from the Alexandria database", "space_group": "Im-3", "cell": {"a": 7.892}, "sites": [["Mg", "2a", 0, 0, 0], ["Pt", "24g", 0, 0.175, 0.3186], ["B", "8c", 0.25, 0.25, 0.25]]}}, "notes_on_the_results": {"notes": ["No lower state came from starting with parallel spins."]}, "run_times": {"relaxation_and_ground_state": ["The learned potential PET-MAD, first guess at the structure, which DFT may not use (17 atoms): 16 s on 4 vCPUs (Intel Xeon).", "Our DFT code, r²SCAN single point, 5 runs (17 atoms): from 14 s (6×6×6 k-mesh, light settings) to 31 s (6×6×6 k-mesh, spin-polarised, light settings) on 4 vCPUs (Intel Xeon), summing to 2.1 min.", "Our DFT code, r²SCAN relaxation (17 atoms, 6×6×6 k-mesh, 4 steps): 16 s on 16 vCPUs (Intel Xeon).", "Our DFT code, r²SCAN single point with band energies (17 atoms, 6×6×6 k-mesh, bands at 57 k-points): 4 s on 16 vCPUs (AMD EPYC).", "Our DFT code, r²SCAN single point with density of states (17 atoms, 5×5×5 k-mesh, 10×10×10 k-mesh for the density of states): 11 s on 16 vCPUs (Intel Xeon).", "Our DFT code, r²SCAN+SOC single point with density of states (17 atoms, 5×5×5 k-mesh, 10×10×10 k-mesh for the density of states): 34 s on 16 vCPUs (Intel Xeon).", "Together these used 27 vCPU-minutes."]}}